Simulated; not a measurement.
{"formula": "Mg4NiO5", "space_group": "C2/m", "property": "surface energy and band edges", "of": {"face": "(3 1 -2)", "termination": "Mg4NiO5, with Mg4NiO5 at 2.10 Å beneath it as cut"}, "method": {"name": "r²SCAN+U (U = 2.4 eV on Ni) on a slab, with HSE06 for the band edges that are marked so", "program": "dft", "known_error": "Magnets with a gap are untested, and on ten faces of other crystals ionisation energies were on average 0.8 eV too low in r²SCAN and 0.4 eV off in HSE06, and up to 1.7 and 1.1 too low. No slab in those tests had a U."}, "notes": ["The slab was started in the crystal's magnetic order, and no other was tried at the face.", "The band edges are the crystal's own, and leave out the face's states in the gap.", "The moments are sizes, for each element's outermost atoms, however deep those lie. Each is within a sphere whose radius is about 0.4 of its atom's shortest bond, so a change in that bond at the face changes the value by that alone.", "The cut breaks 18.2 Mg–O (2.09 to 2.10 Å) and 4.5 Ni–O (2.11 Å) bonds per nm², for the two new faces together.", "With a U, the d or f electrons at a face may have several states, and no other was sought.", "The slab is bare and stoichiometric. A learned potential (PET-OMat) chose its cut and starting positions, from which r²SCAN+U relaxed it, with its middle held. A reconstruction may have been missed.", "The remaining notes are on the crystal's structure and ground state.", "In our tests on oxides of divalent Mn or Ni, the gap in r²SCAN with a U was mostly too narrow, by up to 1.8 eV.", "r²SCAN+U can choose the wrong magnetic order, or give one to a crystal that really has none."], "caution": "The crystal's structure or ground state is in some doubt; see the notes after the results.", "structure": {"cell": {"a": 9.839, "b": 2.972, "c": 7.266, "beta": 119.47}, "sites": [["Mg", "4i", 0.202, 0, 0.8004], ["Mg", "4i", 0.4017, 0, 0.6031], ["Ni", "2a", 0, 0, 0], ["O", "2c", 0, 0, 0.5], ["O", "4i", 0.2006, 0, 0.3014], ["O", "4i", 0.3985, 0, 0.1004]], "relaxed_in": "r²SCAN+U (U = 2.4 eV on Ni)", "starting_structure": "a calculated one from the Alexandria database", "slab": {"atoms": 80, "thickness_A": 16.8, "surface_cell": {"a": 6.64, "b": 6.64, "gamma": 90.0}}}, "values": {"surface_energy_J_per_m2": 1.1, "ionisation_energy_eV": 4.94, "electron_affinity_eV": 0.94, "ionisation_energy_hse06_eV": 5.55, "electron_affinity_hse06_eV": 0.29, "gap_at_face_eV": 3.29, "empty_surface_states_below_conduction_bottom_eV": 0.72, "tensile_surface_stress_averaged_over_directions_N_per_m": 3.5, "outer_atoms_move_out_from_slab_middle_A": {"Mg": -0.02, "O": 0.02, "Ni": -0.04}, "moment_within_spheres_of_topmost_atoms_μB": {"Ni": 1.67}, "their_moment_within_spheres_in_the_crystal_μB": {"Ni": 1.69}}, "ground_state": {"method": "r²SCAN+U", "program": "dft", "energy_above_hull_meV_per_atom": 6, "magnetic_order": "ferromagnetic", "kind_of_order_is_decided_in_this_method": false}, "notes_on_the_results": {"notes": ["The remaining notes are on the crystal's structure and ground state.", "The magnetic order is undecided, since the lowest states are too close to rank with confidence.", "The gap depends on the order: in r²SCAN+U and on the same k-points, another state, with opposed spins and no net moment, has a gap that is 0.05 eV wider."]}, "run_times": {"this_property": ["The learned potential PET-OMat, first guess at the structure, which DFT may not use (10 atoms): 9 s on 4 vCPUs (Intel Xeon).", "The learned potential PET-OMat, screening and relaxations of candidate slabs, 3 runs (at most 96 atoms): from 30 s (1 face) to 1.8 min (18 faces) on 16 vCPUs, summing to 3.1 min.", "r²SCAN+U relaxation in a fixed cell, 6 runs (spin-polarised, cell with vacuum): from 48 s (50 atoms, 9 k-points, 4 steps) to 3.9 min (120 atoms, 6 k-points, 4 steps) on 16 vCPUs (Intel Xeon), summing to 11 min.", "r²SCAN+U single point, 10 runs (spin-polarised): from 21 s (20 atoms, 72 k-points) to 3.9 min (80 atoms, 16 k-points, cell with vacuum) on 16 vCPUs (Intel Xeon), summing to 14 min.", "r²SCAN+U single point, 2 runs (10 atoms, spin-polarised): 27 s (168 k-points) and 32 s (192 k-points) on 4 vCPUs (Intel Xeon).", "r²SCAN+U single point with band energies, 3 runs (spin-polarised, cell with vacuum): from 3.0 min (80 atoms, 14 k-points, bands at 27 k-points) to 8.4 min (120 atoms, 8 k-points, bands at 22 k-points) on 16 vCPUs (Intel Xeon), summing to 17 min.", "r²SCAN+U single point with band energies, 2 runs (10 atoms, bands at 1 k-point, spin-polarised): 13 s (81 k-points) and 16 s (108 k-points) on 4 vCPUs (Intel Xeon).", "HSE06 single point with band energies (10 atoms, 81 k-points, bands at 7 k-points, spin-polarised): 29 s on 16 vCPUs (Intel Xeon).", "HSE06 single point, 3 runs (spin-polarised, cell with vacuum): from 2.3 min (50 atoms, 5 k-points) to 16 min (80 atoms, 6 k-points) on 16 vCPUs (Intel Xeon), summing to 21 min.", "Together these used 18 vCPU-hours.", "These runs were for 3 cuts of its faces together."]}}